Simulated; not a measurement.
{"formula": "Y6Ge2PS3", "space_group": "C2/m", "property": "orbital make-up of the electronic states", "method": {"name": "r²SCAN, with Löwdin's projections of the states", "program": "our DFT code", "known_error": "In our tests on 61 crystals, our DFT code and VASP agreed within 0.05 eV on a centre and 1 point on a share nine times in ten, but another choice of orbitals often changes a share by 10 to 60% of itself, and typically moves a centre by 0.1 eV, or by 0.3 for an early metal's d and 0.7 for a metal's p."}, "notes": ["Our DFT code projects the states on free atoms' orbitals, made orthogonal by Löwdin's method, and our own script averages over energy, so counts and shares are approximate.", "A shell's centre is the mean energy of the middle 80% of its filled states, over all its element's atoms, and its marks are the means around their 10% and 90% points. Its count includes its share of the bonds, so a formally empty shell has one too.", "Energies are from the Fermi level, and states are counted down to −17 eV. A shell may have gaps between its marks, so its centre is a mean and needn't be a level. Weight in a distant band can pull a mark far out, and the centre too.", "Densities of states are of both spins, and are converged to about 5%, except beside narrow peaks and in dips. Those at the Fermi level are averaged over about 0.1 eV, so beside a steep edge they take in its tail.", "The rest of the states lies in shells that aren't named, such as most elements' outer s, or in no orbital, as between the atoms. Most metals' empty p shells aren't projected on, so their neighbours' counts and shares take in part of that weight.", "The d shell of Y is wide enough to take in part of the neighbours' states, so its weight in the filled states and at the Fermi level can be too high."], "structure": {"cell": {"a": 17.552, "b": 4.032, "c": 8.051, "beta": 103.16}, "sites": [["Y", "4i", 0.1646, 0, 0.0852], ["Y", "4i", 0.1669, 0, 0.581], ["Y", "4i", 0.4981, 0, 0.7555], ["Ge", "4i", 0.3337, 0, 0.6682], ["P", "2a", 0, 0, 0], ["S", "2c", 0, 0, 0.5], ["S", "4i", 0.3347, 0, 0.1659]], "relaxed_in": "r²SCAN", "starting_structure": "a calculated one from the Alexandria database"}, "values": {"filled_shells": {"Y 4d": {"electrons_per_atom": 2.0, "centre_eV": null, "lower_mark_eV": null, "upper_mark_eV": -0.8}, "Ge 4s": {"electrons_per_atom": 1.3, "centre_eV": -8.21, "lower_mark_eV": -8.6, "upper_mark_eV": -7.1}, "Ge 4p": {"electrons_per_atom": 3.2, "centre_eV": -1.71, "lower_mark_eV": -3.1, "upper_mark_eV": -0.9}, "P 3p": {"electrons_per_atom": 4.0, "centre_eV": -3.11, "lower_mark_eV": -4.1, "upper_mark_eV": -2.2}, "S 3p": {"electrons_per_atom": 4.7, "centre_eV": -4.81, "lower_mark_eV": -5.6, "upper_mark_eV": -3.7}}, "states_at_the_fermi_level_per_eV_per_atom": 0.18, "mean_states_per_eV_per_atom_in_ranges_from_the_fermi_level": {"−1.5 to 0 eV": 0.33, "−0.3 to 0 eV": 0.16, "0 to 0.3 eV": 0.22, "0 to 1.5 eV": 0.35}, "shares_at_the_fermi_level_percent": {"Y 4d": 75, "Ge 4p": 12, "S 3p": 6, "P 3p": 2, "the rest": 5}, "states_at_the_fermi_level_per_eV_per_atom_of_its_element": {"Y 4d": 0.27, "Ge 4s": 0.001, "Ge 4p": 0.13, "P 3p": 0.048, "S 3p": 0.041}}, "ground_state": {"method": "r²SCAN", "program": "our DFT code", "energy_above_hull_meV_per_atom": 15, "magnetic_order": "none"}, "notes_on_the_results": {"notes": ["Part of Y 4d lies far down, among the s bands, which pull its lower mark down to −9.2 eV, and can pull its centre too, which comes out at −3.28 eV, so neither is given as a value.", "Within 1.5 eV of the Fermi level the density of states, per eV and atom and averaged over about 0.1 eV, is highest (0.74) at the lower end of that range. Within 1.5 eV of the Fermi level it is lowest (0.12) at −0.45 eV."]}, "run_times": {"this_property": ["Our DFT code, r²SCAN single point with density of states (12 atoms, 405 k-points, 2,601-point k-mesh for the density of states): 2.1 min on 16 vCPUs (Intel Xeon)."]}}